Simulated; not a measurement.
{"series": "Crystals in Pm-3m with 1 Mg and 3 X in the primitive cell: Hall coefficients", "what_changes": "the element X, and at times its site or the structure's type", "about": "These values are gathered from the members' own records, and the series may have further members that aren't given here. A pair of members is compared in the methods that have both. The methods disagree on it if two put it in opposite orders, each by more than any stated margin, and it's otherwise too close to tell if one is within that margin. Signs are counted likewise. A percentage is null where the mean size is within the margin. Agreement between methods doesn't show that they're right.", "quantities": [{"quantity": "the mean weak-field Hall coefficient at 295 K, for equal mean free paths, in 1e-10 m³/C", "methods_and_checks": ["Plane-wave PAW DFT, on perfect crystals at zero pressure, some of which may really be disordered, or stable only at another pressure or temperature. The main method is r²SCAN. Every method takes the main one's 0 K lattice. The transport is semiclassical, and the scattering isn't calculated: all states are assumed to have equal paths. The mean is a third of the Hall tensor's trace, and is negative for electrons. Our Hall coefficients missed their lab check, which was fixed beforehand for equal paths. In 15 nonmagnetic compounds at room temperature, two of them silicides and none an aluminide, the main method's differed from the measured ones by a median 59%, with one sign wrong, and 5 of 14 elements' signs were wrong too. For equal times the compounds' differed by 57%, with no sign wrong. With the phonons' own scattering they differed by 39%, with no sign wrong, in the 14 that gave a value. Most of the measurements are of films or were read off figures, and three doubtful ones were left out. Other studies of three of our worst misses, which we looked for only afterwards, differ from those used by up to tenfold and lie nearer to ours, so these figures may overstate our errors up to twofold."], "members": [{"member": "MgPd3 (Pm-3m)", "note": "In HSE06 the program warned of a possible lower state, with a gap or unpaired spins, though true metals can get that warning too. None was searched for. In r²SCAN its bands' parts of the mean Hall coefficient for equal paths nearly cancel, so unequal scattering could change even its sign.", "r²SCAN": -0.242, "PBEsol": -0.173, "LAK": -0.228, "HSE06": -0.369, "r²SCAN with spin–orbit coupling": -0.329}, {"member": "MgAg3 (Pm-3m)", "note": "In r²SCAN its bands' parts of the mean Hall coefficient for equal paths nearly cancel, so unequal scattering could change even its sign.", "r²SCAN": -0.314, "PBEsol": -0.361, "LAK": -0.313, "HSE06": -0.324, "r²SCAN with spin–orbit coupling": -0.316}, {"member": "MgIn3 (Pm-3m)", "note": "The mean Hall coefficient's sign depends on the scattering: r²SCAN's for equal paths is the opposite of that for equal times and the phonons' own scattering in RPBE, and so may be wrong. In r²SCAN its bands' parts of the mean Hall coefficient for equal paths nearly cancel, so unequal scattering could change even its sign.", "r²SCAN": 0.151, "PBEsol": 0.307, "LAK": 0.466, "HSE06": 0.354, "r²SCAN with spin–orbit coupling": 0.158}], "agreement": {"margin": 0.05, "all methods": {"on_each_member's_sign": {"agree": 3, "disagree": 0}, "on_each_pair's_order": {"agree": 2, "disagree": 0, "too_close_to_tell": 1}}, "PBEsol against r²SCAN": {"on_each_member's_sign": {"agree": 3, "disagree": 0}, "on_each_pair's_order": {"agree": 3, "disagree": 0}, "mean_difference": 0.0593, "mean_absolute_difference_as_percent_of_the_mean_size": 38.5, "mean_absolute_difference_in_changes_between_members_as_percent_of_their_mean_size": 43.7}, "LAK against r²SCAN": {"on_each_member's_sign": {"agree": 3, "disagree": 0}, "on_each_pair's_order": {"agree": 3, "disagree": 0}, "mean_difference": 0.11, "mean_absolute_difference_as_percent_of_the_mean_size": 46.7, "mean_absolute_difference_in_changes_between_members_as_percent_of_their_mean_size": 67.5}, "HSE06 against r²SCAN": {"on_each_member's_sign": {"agree": 3, "disagree": 0}, "on_each_pair's_order": {"agree": 2, "disagree": 0, "too_close_to_tell": 1}, "mean_difference": 0.022, "mean_absolute_difference_as_percent_of_the_mean_size": 48.1, "mean_absolute_difference_in_changes_between_members_as_percent_of_their_mean_size": 71.0}, "r²SCAN with spin–orbit coupling against r²SCAN": {"on_each_member's_sign": {"agree": 3, "disagree": 0}, "on_each_pair's_order": {"agree": 2, "disagree": 0, "too_close_to_tell": 1}, "mean_difference": -0.0273, "mean_absolute_difference_as_percent_of_the_mean_size": 13.6, "mean_absolute_difference_in_changes_between_members_as_percent_of_their_mean_size": 20.2}}}, {"quantity": "the mean weak-field Hall coefficient at 295 K, for equal relaxation times, in 1e-10 m³/C", "methods_and_checks": ["Plane-wave PAW DFT, on perfect crystals at zero pressure, some of which may really be disordered, or stable only at another pressure or temperature. The main method is r²SCAN. Every method takes the main one's 0 K lattice. The transport is semiclassical, and the scattering isn't calculated: all states are assumed to have equal times. The mean is a third of the Hall tensor's trace, and is negative for electrons. Our Hall coefficients missed their lab check, which was fixed beforehand for equal paths. In 15 nonmagnetic compounds at room temperature, two of them silicides and none an aluminide, the main method's differed from the measured ones by a median 59%, with one sign wrong, and 5 of 14 elements' signs were wrong too. For equal times the compounds' differed by 57%, with no sign wrong. With the phonons' own scattering they differed by 39%, with no sign wrong, in the 14 that gave a value. Most of the measurements are of films or were read off figures, and three doubtful ones were left out. Other studies of three of our worst misses, which we looked for only afterwards, differ from those used by up to tenfold and lie nearer to ours, so these figures may overstate our errors up to twofold."], "members": [{"member": "MgPd3 (Pm-3m)", "note": "In HSE06 the program warned of a possible lower state, with a gap or unpaired spins, though true metals can get that warning too. None was searched for. In r²SCAN its bands' parts of the mean Hall coefficient for equal paths nearly cancel, so unequal scattering could change even its sign.", "r²SCAN": -1.66, "PBEsol": -1.47, "LAK": -1.69, "HSE06": -1.6, "r²SCAN with spin–orbit coupling": -1.61}, {"member": "MgAg3 (Pm-3m)", "note": "In r²SCAN its bands' parts of the mean Hall coefficient for equal paths nearly cancel, so unequal scattering could change even its sign.", "r²SCAN": -0.476, "PBEsol": -0.409, "LAK": -0.541, "HSE06": -0.459, "r²SCAN with spin–orbit coupling": -0.47}, {"member": "MgIn3 (Pm-3m)", "note": "The mean Hall coefficient's sign depends on the scattering: r²SCAN's for equal paths is the opposite of that for equal times and the phonons' own scattering in RPBE, and so may be wrong. In r²SCAN its bands' parts of the mean Hall coefficient for equal paths nearly cancel, so unequal scattering could change even its sign.", "r²SCAN": -0.204, "PBEsol": -0.132, "LAK": -0.046, "HSE06": -0.107, "r²SCAN with spin–orbit coupling": -0.226}], "agreement": {"margin": 0.05, "all methods": {"on_each_member's_sign": {"agree": 2, "disagree": 0, "too_close_to_tell": 1}, "on_each_pair's_order": {"agree": 3, "disagree": 0}}, "PBEsol against r²SCAN": {"on_each_member's_sign": {"agree": 3, "disagree": 0}, "on_each_pair's_order": {"agree": 3, "disagree": 0}, "mean_difference": 0.11, "mean_absolute_difference_as_percent_of_the_mean_size": 14.1, "mean_absolute_difference_in_changes_between_members_as_percent_of_their_mean_size": 8.4}, "LAK against r²SCAN": {"on_each_member's_sign": {"agree": 2, "disagree": 0, "too_close_to_tell": 1}, "on_each_pair's_order": {"agree": 3, "disagree": 0}, "mean_difference": 0.021, "mean_absolute_difference_as_percent_of_the_mean_size": 10.8, "mean_absolute_difference_in_changes_between_members_as_percent_of_their_mean_size": 15.3}, "HSE06 against r²SCAN": {"on_each_member's_sign": {"agree": 3, "disagree": 0}, "on_each_pair's_order": {"agree": 3, "disagree": 0}, "mean_difference": 0.058, "mean_absolute_difference_as_percent_of_the_mean_size": 7.4, "mean_absolute_difference_in_changes_between_members_as_percent_of_their_mean_size": 5.5}, "r²SCAN with spin–orbit coupling against r²SCAN": {"on_each_member's_sign": {"agree": 3, "disagree": 0}, "on_each_pair's_order": {"agree": 3, "disagree": 0}, "mean_difference": 0.0113, "mean_absolute_difference_as_percent_of_the_mean_size": 3.3, "mean_absolute_difference_in_changes_between_members_as_percent_of_their_mean_size": 4.9}}}, {"quantity": "the mean weak-field Hall coefficient at 295 K, for the phonons' own scattering, in 1e-10 m³/C", "methods_and_checks": ["Plane-wave PAW DFT, on perfect crystals at zero pressure, some of which may really be disordered, or stable only at another pressure or temperature. The main method is r²SCAN. The linearised Boltzmann equation was solved at 295 K, at each functional's own 0 K lattice and without spin–orbit coupling, with harmonic phonons and their couplings from density-functional perturbation theory. It leaves out thermal expansion, anharmonicity, defects and all other scattering. The mean is a third of the Hall tensor's trace, and is negative for electrons. Our Hall coefficients missed their lab check, which was fixed beforehand for equal paths. In 15 nonmagnetic compounds at room temperature, two of them silicides and none an aluminide, the main method's differed from the measured ones by a median 59%, with one sign wrong, and 5 of 14 elements' signs were wrong too. For equal times the compounds' differed by 57%, with no sign wrong. With the phonons' own scattering they differed by 39%, with no sign wrong, in the 14 that gave a value. Most of the measurements are of films or were read off figures, and three doubtful ones were left out. Other studies of three of our worst misses, which we looked for only afterwards, differ from those used by up to tenfold and lie nearer to ours, so these figures may overstate our errors up to twofold."], "members": [{"member": "MgPd3 (Pm-3m)", "note": "In HSE06 the program warned of a possible lower state, with a gap or unpaired spins, though true metals can get that warning too. None was searched for.", "r²SCAN": -1.54, "PBEsol": -1.23, "RPBE": -1.57}, {"member": "MgAg3 (Pm-3m)", "r²SCAN": -0.52, "PBEsol": -0.406, "RPBE": -0.619}, {"member": "MgIn3 (Pm-3m)", "note": "In r²SCAN, PBEsol and RPBE the program puts the Hall tensor's numerical error at over 5%. With the phonons' scattering, the methods disagree on the mean Hall coefficient's sign.", "r²SCAN": 0.088, "PBEsol": 0.041, "RPBE": -0.099}], "agreement": {"margin": 0.05, "all methods": {"on_each_member's_sign": {"agree": 2, "disagree": 1}, "on_each_pair's_order": {"agree": 3, "disagree": 0}}, "PBEsol against r²SCAN": {"on_each_member's_sign": {"agree": 2, "disagree": 0, "too_close_to_tell": 1}, "on_each_pair's_order": {"agree": 3, "disagree": 0}, "mean_difference": 0.126, "mean_absolute_difference_as_percent_of_the_mean_size": 21.9, "mean_absolute_difference_in_changes_between_members_as_percent_of_their_mean_size": 21.9}, "RPBE against r²SCAN": {"on_each_member's_sign": {"agree": 2, "disagree": 1}, "on_each_pair's_order": {"agree": 3, "disagree": 0}, "mean_difference": -0.105, "mean_absolute_difference_as_percent_of_the_mean_size": 14.7, "mean_absolute_difference_in_changes_between_members_as_percent_of_their_mean_size": 9.6}}}, {"quantity": "the transverse magnetoresistance at 295 K, in 10 T and for a path of 10 nm, in %", "methods_and_checks": ["Plane-wave PAW DFT, on perfect crystals at zero pressure, some of which may really be disordered, or stable only at another pressure or temperature. The main method is r²SCAN. Every method takes the main one's 0 K lattice. The transport is semiclassical, and the scattering isn't calculated: all states are assumed to have equal paths. It's a mean over three axes at right angles, and has no lab check."], "members": [{"member": "MgPd3 (Pm-3m)", "note": "In HSE06 the program warned of a possible lower state, with a gap or unpaired spins, though true metals can get that warning too. None was searched for.", "r²SCAN": 2.0, "PBEsol": 2.0, "LAK": 2.1, "HSE06": 2.1, "r²SCAN with spin–orbit coupling": 1.9}, {"member": "MgAg3 (Pm-3m)", "r²SCAN": 2.5, "PBEsol": 2.4, "LAK": 2.5, "HSE06": 2.4, "r²SCAN with spin–orbit coupling": 2.5}, {"member": "MgIn3 (Pm-3m)", "r²SCAN": 1.7, "PBEsol": 1.9, "LAK": 1.6, "HSE06": 1.8, "r²SCAN with spin–orbit coupling": 1.5}], "agreement": {"margin": 0.01, "all methods": {"on_each_member's_sign": {"agree": 3, "disagree": 0}, "on_each_pair's_order": {"agree": 3, "disagree": 0}}, "PBEsol against r²SCAN": {"on_each_member's_sign": {"agree": 3, "disagree": 0}, "on_each_pair's_order": {"agree": 3, "disagree": 0}, "mean_difference": 0.0333, "mean_absolute_difference_as_percent_of_the_mean_size": 4.8, "mean_absolute_difference_in_changes_between_members_as_percent_of_their_mean_size": 37.5}, "LAK against r²SCAN": {"on_each_member's_sign": {"agree": 3, "disagree": 0}, "on_each_pair's_order": {"agree": 3, "disagree": 0}, "mean_difference": 0.0, "mean_absolute_difference_as_percent_of_the_mean_size": 3.2, "mean_absolute_difference_in_changes_between_members_as_percent_of_their_mean_size": 25.0}, "HSE06 against r²SCAN": {"on_each_member's_sign": {"agree": 3, "disagree": 0}, "on_each_pair's_order": {"agree": 3, "disagree": 0}, "mean_difference": 0.0333, "mean_absolute_difference_as_percent_of_the_mean_size": 4.8, "mean_absolute_difference_in_changes_between_members_as_percent_of_their_mean_size": 25.0}, "r²SCAN with spin–orbit coupling against r²SCAN": {"on_each_member's_sign": {"agree": 3, "disagree": 0}, "on_each_pair's_order": {"agree": 3, "disagree": 0}, "mean_difference": -0.1, "mean_absolute_difference_as_percent_of_the_mean_size": 4.8, "mean_absolute_difference_in_changes_between_members_as_percent_of_their_mean_size": 25.0}}}]}